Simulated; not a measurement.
{"formula": "Ge5Si11", "space_group": "Cm", "property": "surface energy and band edges", "of": {"face": "(1 0 0)", "terminations": ["GeSi3, with Ge2Si2 at 0.80 Å, GeSi3 at 3.19 Å and GeSi3 at 3.98 Å beneath it as cut", "Ge2Si2, with GeSi3 at 0.80 Å and GeSi3 at 3.18 Å beneath it as cut"]}, "method": {"name": "r²SCAN on a slab, with HSE06 for the band edges that are marked so", "program": "dft", "known_error": "In our tests on ten faces, ionisation energies were on average 0.4 eV off in HSE06 and 0.8 in r²SCAN, and up to 1.1 and 1.7 too low (MgO), and seven faces' affinities 0.3 and 0.4 eV off on average, and up to 0.9 and 1.2; the surface energy is untested."}, "notes": ["The band edges are the crystal's own, and leave out the face's states in the gap, which either side may hold.", "The cut breaks 3.8 Si–Si (2.36 to 2.37 Å), 1.9 Ge–Ge (2.45 Å) and 1.9 Ge–Si (2.39 Å) bonds per nm², for the two new faces together.", "The slab's two sides differ, so its energy and stress are their means, and any pair of numbers is in the order of the terminations.", "The slab is bare and stoichiometric. A learned potential (PET-OMat) chose its cut and starting positions, from which r²SCAN relaxed it, with its middle held. A reconstruction may have been missed."], "caution": "Some of these results are doubtful; see the notes after them.", "values": {"mean_surface_energy_J_per_m2": 1.39, "ionisation_energy_eV": [4.86, 4.87], "electron_affinity_eV": [4.15, 4.16], "ionisation_energy_hse06_eV": [5.08, 5.07], "electron_affinity_hse06_eV": [4.03, 4.02], "empty_surface_states_below_conduction_bottom_eV": 0.55, "mean_tensile_surface_stress_averaged_over_directions_N_per_m": 1.3, "outer_atoms_move_out_from_slab_middle_A": [{"Si": {"least": -0.96, "greatest": 0.48}, "Ge": 0.51}, {"Si": {"least": -0.88, "greatest": 0.44}, "Ge": {"least": -0.88, "greatest": 0.49}}]}, "structure": {"cell": {"a": 27.809, "b": 3.895, "c": 13.492, "beta": 113.83}, "sites": [["Ge", "2a", 0, 0, 0], ["Ge", "2a", 0.028, 0, 0.3565], ["Ge", "2a", 0.1241, 0, 0.4375], ["Ge", "2a", 0.4036, 0, 0.1725], ["Ge", "2a", 0.528, 0, 0.6073], ["Ge", "2a", 0.6534, 0, 0.0443], ["Ge", "2a", 0.7478, 0, 0.6263], ["Ge", "2a", 0.7795, 0, 0.4808], ["Ge", "2a", 0.8702, 0, 0.0582], ["Ge", "2a", 0.9038, 0, 0.9169], ["Si", "2a", 0.0295, 0, 0.8557], ["Si", "2a", 0.1222, 0, 0.9321], ["Si", "2a", 0.1537, 0, 0.7935], ["Si", "2a", 0.1549, 0, 0.2944], ["Si", "2a", 0.2475, 0, 0.3697], ["Si", "2a", 0.2467, 0, 0.8731], ["Si", "2a", 0.279, 0, 0.2312], ["Si", "2a", 0.2797, 0, 0.7366], ["Si", "2a", 0.372, 0, 0.3137], ["Si", "2a", 0.3721, 0, 0.8071], ["Si", "2a", 0.4039, 0, 0.6694], ["Si", "2a", 0.497, 0, 0.7498], ["Si", "2a", 0.4976, 0, 0.2463], ["Si", "2a", 0.5304, 0, 0.1109], ["Si", "2a", 0.623, 0, 0.1881], ["Si", "2a", 0.6228, 0, 0.6863], ["Si", "2a", 0.6539, 0, 0.5482], ["Si", "2a", 0.7482, 0, 0.1236], ["Si", "2a", 0.7762, 0, 0.9805], ["Si", "2a", 0.8741, 0, 0.5619], ["Si", "2a", 0.9033, 0, 0.4206], ["Si", "2a", 0.9959, 0, 0.4966]], "relaxed_in": "r²SCAN", "starting_structure": "a calculated one from the Open Quantum Materials Database", "slab": {"atoms": 64, "thickness_A": 25.4, "surface_cell": {"a": 3.9, "b": 13.49, "gamma": 90.0}}}, "ground_state": {"method": "r²SCAN", "program": "dft", "energy_above_hull_meV_per_atom": 7, "magnetic_order": "none"}, "notes_on_the_results": {"notes": ["Relaxing forms new Si–Si bonds of 2.44 Å in place of severed ones.", "It moves Si atoms by up to 1.5 Å, so the values are of a face that has rearranged, and may no longer end as it was cut.", "The surface stress isn't converged with thickness: a thinner slab gives 0.9 N/m.", "Another cut of this face gives 1.34 J/m², as the mean of its two sides.", "The remaining notes are on the crystal's structure and ground state.", "At its size, the gap in r²SCAN is typically 20 to 40% too narrow, by our tests, and can be under half the real one."]}, "run_times": {"this_property": ["The learned potential PET-OMat, first guess at the structure, which DFT may not use (32 atoms): 10 s on 4 vCPUs (Intel Xeon).", "The learned potential PET-OMat, screening and relaxations of candidate slabs, 4 runs: from 53 s (at most 128 atoms, 1 face) to 8.1 min (at most 128 atoms, 14 faces) on 16 vCPUs, summing to 13 min.", "r²SCAN single point, 35 runs: from 10 s (32 atoms, 12 k-points, cell with vacuum) to 10 min (128 atoms, 28 k-points, cell with vacuum) on 16 vCPUs, summing to 85 min.", "r²SCAN single point (32 atoms, 10 k-points, cell with vacuum): 36 s on 4 vCPUs (Intel Xeon).", "r²SCAN relaxation in a fixed cell, 14 runs (cell with vacuum): from 41 s (32 atoms, 12 k-points, 18 steps) to 11 min (192 atoms, 9 k-points, 7 steps) on 16 vCPUs, summing to 47 min.", "r²SCAN single point with band energies, 7 runs: from 15 s (32 atoms, 40 k-points, bands at 1 k-point) to 5.7 min (128 atoms, 8 k-points, bands at 17 k-points, cell with vacuum) on 16 vCPUs, summing to 17 min.", "HSE06 single point with band energies (32 atoms, 20 k-points, bands at 3 k-points): 80 s on 32 vCPUs (Intel Xeon).", "HSE06 single point, 6 runs (cell with vacuum): from 2.1 min (32 atoms, 10 k-points) to 21 min (128 atoms, 4 k-points) on 16 vCPUs, summing to 34 min.", "Together these used 53 vCPU-hours.", "These runs were for 6 cuts of its faces together."]}}